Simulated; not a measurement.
{"formula": "Ba2InRuO6", "space_group": "P-3m1", "property": "phonon spectrum", "method": {"name": "harmonic phonons by finite displacements in r²SCAN", "program": "Our DFT code for the forces and phonopy 4.13 for the interpolation, with our own scripts for the force constants and sums", "known_error": "In our tests of r²SCAN, 11 of 136 crystals with a measured structure had an imaginary mode, and in 7 crystals whose lowest mode was at 20i to 73i cm⁻¹, VASP's lay within 9 cm⁻¹ of it."}, "notes": ["The force constants are from frozen waves at 6 distinct wavevectors, on a superlattice that is at least 11 Å across.", "Its magnetic state has less symmetry than its space group, as has any distortion that comes with it, which can split modes, and where it makes two kinds of one named point, the softer is listed.", "The LO–TO splitting is from Born charges and ε∞ found by perturbation theory in our DFT code with PBEsol+U, on the crystal as relaxed in PBEsol+U, with a U of 3.5 eV on Ru, so the longitudinal modes and the highest frequency are less sure than the rest.", "The zone's boundary is listed only where a wave doubles the cell.", "The dispersion's lines are in the reciprocal axes of the conventional cell, and run from Γ up to the wave that doubles the primitive cell. A point with * is interpolated, which is least sure for the lowest branches, and can make a real mode imaginary. At ζ = 0 the longitudinal modes have their shift for that direction. The moments make some equivalent directions unlike. Each line is only one of those, and its indices don't say which.", "A negative frequency is an imaginary one.", "The remaining notes are on the crystal's structure and ground state.", "A real form can lie above another if it is made at high pressure or temperature. DFT can also misrank two forms, as r²SCAN puts rutile above anatase, and hcp Co above bcc.", "r²SCAN can choose the wrong magnetic order, or give one to a crystal that really has none."], "caution": "Some of these results are doubtful; see the notes after them.", "values": {"has_imaginary_modes": true, "most_imaginary_frequency_cm-1": -80, "most_imaginary_at": "Γ", "highest_frequency_cm-1": 796, "optical_frequencies_at_gamma_cm-1": [-80, -77, -73, 52, 52, 61, 62, 67, 69, 80, 83, 83, 93, 95, 99, 99, 101, 103, 104, 105, 109, 109, 109, 110, 116, 116, 130, 146, 156, 156, 159, 171, 172, 193, 195, 195, 195, 204, 211, 212, 218, 220, 227, 228, 232, 242, 264, 269, 271, 307, 308, 321, 321, 325, 329, 335, 338, 355, 356, 357, 357, 357, 370, 378, 379, 381, 383, 466, 468, 468, 468, 469, 530, 532, 537, 569, 579, 579, 602, 609, 610, 613, 614, 700, 758, 773, 796], "frequencies_at_zone_boundary_cm-1": {"A": [-80, -77, -71, 29, 29, 32, 32, 58, 59, 64, 67, 71, 82, 82, 83, 86, 92, 101, 101, 101, 101, 102, 107, 107, 111, 112, 116, 117, 118, 122, 134, 161, 161, 168, 170, 182, 182, 202, 202, 203, 204, 205, 215, 215, 223, 224, 225, 231, 270, 272, 272, 281, 306, 308, 321, 322, 324, 329, 339, 353, 354, 356, 357, 358, 359, 374, 377, 378, 382, 383, 466, 468, 468, 469, 530, 532, 536, 537, 579, 580, 602, 602, 608, 609, 614, 615, 737, 771, 774, 796], "M": [-56, 51, 51, 73, 73, 73, 74, 78, 79, 82, 85, 85, 89, 90, 94, 95, 98, 101, 105, 107, 109, 110, 115, 116, 117, 125, 143, 144, 154, 156, 162, 163, 171, 177, 180, 185, 191, 196, 199, 200, 205, 218, 223, 229, 231, 235, 246, 250, 256, 257, 266, 291, 294, 298, 301, 302, 332, 334, 335, 337, 350, 356, 356, 371, 380, 381, 400, 402, 406, 419, 446, 456, 464, 466, 513, 523, 534, 544, 546, 575, 585, 606, 614, 615, 670, 698, 704, 733, 755, 778], "L": [-56, 51, 52, 73, 74, 74, 75, 78, 79, 80, 83, 87, 88, 90, 94, 97, 98, 100, 103, 104, 107, 112, 116, 117, 122, 130, 132, 144, 155, 157, 164, 168, 174, 181, 181, 182, 188, 189, 193, 195, 210, 216, 221, 232, 236, 241, 244, 250, 253, 259, 266, 291, 294, 295, 301, 302, 332, 334, 335, 340, 350, 354, 358, 372, 377, 383, 400, 401, 411, 417, 435, 464, 466, 466, 512, 523, 534, 543, 546, 576, 586, 606, 613, 615, 670, 691, 719, 724, 756, 778]}, "dispersion_cm-1": {"(ζ, 0, 0)": {"ζ = 0": [-80, -77, -73, 0, 0, 0, 52, 54, 61, 62, 67, 69, 80, 83, 83, 93, 95, 99, 100, 101, 103, 104, 105, 109, 109, 110, 112, 116, 130, 142, 146, 156, 156, 159, 171, 177, 193, 195, 195, 195, 204, 212, 218, 220, 224, 227, 232, 241, 241, 264, 269, 277, 307, 308, 321, 321, 328, 335, 338, 338, 355, 356, 357, 357, 369, 375, 379, 381, 383, 387, 466, 468, 468, 469, 491, 530, 533, 537, 569, 579, 596, 602, 610, 613, 614, 697, 700, 758, 773, 796], "ζ = 1/4*": [-67, 35, 45, 48, 50, 60, 63, 66, 71, 74, 81, 83, 84, 87, 89, 96, 96, 97, 99, 102, 105, 107, 107, 112, 116, 117, 127, 129, 141, 143, 148, 151, 161, 171, 175, 189, 194, 197, 198, 205, 210, 215, 219, 228, 230, 232, 237, 239, 247, 250, 265, 288, 302, 304, 310, 313, 329, 335, 335, 339, 345, 356, 357, 364, 379, 382, 389, 390, 394, 399, 455, 466, 469, 492, 493, 504, 534, 551, 562, 577, 578, 600, 609, 615, 666, 692, 707, 735, 765, 791], "ζ = 1/2": [-53, 51, 52, 73, 73, 74, 74, 78, 79, 83, 85, 85, 89, 90, 94, 95, 101, 104, 106, 107, 109, 111, 116, 117, 118, 125, 143, 144, 154, 156, 162, 162, 171, 178, 181, 186, 191, 197, 201, 201, 205, 220, 223, 229, 231, 234, 248, 250, 254, 257, 267, 291, 291, 299, 301, 302, 333, 333, 337, 338, 349, 357, 357, 371, 381, 382, 400, 402, 406, 419, 445, 457, 465, 467, 513, 523, 537, 543, 545, 576, 584, 607, 613, 616, 673, 698, 705, 733, 755, 781]}, "(ζ, ζ, 0)": {"ζ = 0": [-80, -77, -73, 0, 0, 0, 52, 54, 61, 62, 67, 69, 80, 83, 83, 93, 95, 99, 100, 101, 103, 104, 105, 109, 109, 110, 111, 116, 130, 142, 146, 156, 156, 159, 171, 178, 193, 195, 195, 196, 204, 212, 218, 220, 222, 227, 232, 241, 242, 264, 270, 275, 307, 308, 321, 321, 326, 335, 338, 340, 355, 356, 357, 357, 369, 376, 378, 381, 383, 386, 466, 468, 468, 468, 491, 530, 533, 537, 569, 579, 596, 602, 610, 613, 614, 696, 701, 758, 773, 796], "ζ = 1/3*": [49, 50, 66, 70, 71, 75, 75, 79, 80, 81, 82, 92, 92, 94, 94, 96, 96, 101, 103, 111, 112, 113, 116, 116, 133, 144, 144, 147, 147, 158, 160, 165, 169, 176, 177, 177, 189, 199, 200, 212, 213, 218, 225, 227, 230, 237, 238, 248, 264, 265, 266, 291, 293, 299, 304, 313, 314, 331, 332, 336, 355, 356, 367, 368, 378, 390, 404, 406, 413, 413, 441, 442, 465, 466, 518, 518, 544, 544, 575, 575, 583, 595, 596, 611, 689, 691, 721, 721, 749, 776], "ζ = 1/2": [-53, 51, 52, 73, 73, 74, 74, 78, 79, 83, 85, 85, 89, 90, 94, 95, 101, 104, 106, 107, 109, 111, 116, 117, 118, 125, 143, 144, 154, 156, 162, 162, 171, 178, 181, 186, 191, 197, 201, 201, 205, 220, 223, 229, 231, 234, 248, 250, 254, 257, 267, 291, 291, 299, 301, 302, 333, 333, 337, 338, 349, 357, 357, 371, 381, 382, 400, 402, 406, 419, 445, 457, 465, 467, 513, 523, 537, 543, 545, 576, 584, 607, 613, 616, 673, 698, 705, 733, 755, 781]}, "(0, 0, ζ)": {"ζ = 0": [-80, -77, -73, 0, 0, 0, 52, 52, 61, 62, 69, 75, 80, 83, 83, 93, 98, 99, 99, 103, 104, 105, 109, 109, 109, 110, 115, 116, 116, 130, 146, 156, 156, 161, 171, 172, 193, 195, 195, 195, 204, 211, 212, 220, 227, 228, 229, 232, 264, 269, 271, 283, 307, 308, 321, 321, 325, 329, 338, 355, 355, 356, 357, 357, 358, 374, 378, 379, 381, 383, 466, 468, 468, 469, 530, 531, 533, 537, 579, 579, 599, 602, 609, 611, 613, 614, 735, 765, 773, 796], "ζ = 1/4*": [-80, -77, -72, 16, 16, 32, 44, 44, 63, 65, 69, 73, 81, 82, 83, 89, 96, 100, 100, 103, 103, 103, 108, 108, 111, 112, 116, 117, 117, 130, 132, 158, 158, 171, 171, 180, 186, 186, 201, 203, 203, 213, 213, 221, 222, 226, 226, 231, 268, 270, 272, 282, 306, 308, 321, 321, 325, 329, 339, 354, 354, 356, 357, 357, 359, 374, 377, 379, 382, 383, 466, 468, 468, 469, 530, 532, 533, 537, 579, 579, 600, 603, 609, 610, 613, 615, 736, 768, 773, 796], "ζ = 1/2": [-80, -77, -71, 29, 29, 32, 32, 58, 59, 64, 67, 71, 82, 82, 83, 86, 92, 101, 101, 101, 101, 102, 107, 107, 111, 112, 116, 117, 118, 122, 134, 161, 161, 168, 170, 182, 182, 202, 202, 203, 204, 205, 215, 215, 223, 224, 225, 231, 270, 272, 272, 281, 306, 308, 321, 322, 324, 329, 339, 353, 354, 356, 357, 358, 359, 374, 377, 378, 382, 383, 466, 468, 468, 469, 530, 532, 536, 537, 579, 580, 602, 602, 608, 609, 614, 615, 737, 771, 774, 796]}}, "density_of_states": {"bin_width_cm-1": 40, "percent_of_modes": [1, 9, 17, 7, 8, 9, 5, 6, 8, 6, 3, 4, 2, 3, 3, 3, 1, 2, 2, 2], "percent_imaginary": 1.3}, "mean_frequency_cm-1": null, "zero_point_energy_meV_per_atom": null, "vibrational_entropy_J_per_K_mol_atoms": null, "isochoric_heat_capacity_J_per_K_mol_atoms": null}, "structure": {"cell": {"a": 5.862, "c": 14.509}, "sites": [["Ba", "2c", 0, 0, 0.2473], ["Ba", "2d", "1/3", "2/3", 0.0946], ["Ba", "2d", "1/3", "2/3", 0.4019], ["In", "1a", 0, 0, 0], ["In", "2d", "1/3", "2/3", 0.6514], ["Ru", "1b", 0, 0, 0.5], ["Ru", "2d", "1/3", "2/3", 0.8431], ["O", "6i", 0.1561, 0.8439, 0.5778], ["O", "6i", 0.1728, 0.8272, 0.9155], ["O", "6i", 0.513, 0.487, 0.2427]], "relaxed_in": "r²SCAN", "starting_structure": "a measured one from the Crystallography Open Database"}, "ground_state": {"method": "r²SCAN", "program": "our DFT code", "energy_above_hull_meV_per_atom": 29, "magnetic_order": "antiferromagnetic"}, "notes_on_the_results": {"notes": ["There are imaginary modes at 6 of the 6 wavevectors that were calculated. The lowest calculated mode is 80i cm⁻¹ at Γ. It has 95% of its kinetic energy on O. O moves furthest. So the crystal would distort at 0 K, unless zero-point motion prevents it. Heat can make such a structure stable, which harmonic phonons can't show.", "The optical frequencies at Γ are without the shift of the longitudinal modes, which takes none above the highest.", "The sums over the modes don't count as values, since they need every mode to be real. With every imaginary mode, which is 1.3% of all, taken as a real one of the same size, the sums over the zone give a mean frequency of 285 cm⁻¹, a zero-point energy of 53.1 meV per atom, and at 298 K an entropy of 26.1 and a heat capacity of 20.6 J/(K·mol of atoms). The lowest gap in the spectrum runs from 419 to 433 cm⁻¹.", "The forces are those of its calculated antiferromagnetic order at 0 K.", "The remaining notes are on the crystal's structure and ground state.", "The crystal lies 29 meV per atom above another structure of this formula, one from Alexandria in space group Fm-3m.", "Without a U, the gap in r²SCAN of a compound with moments on an open d shell can be several times too narrow.", "The ground state leaves out spin–orbit coupling, which is strong on Ru, and can change or remove the moments, and with them the order and any gap."]}, "run_times": {"this_property": ["Our DFT code, r²SCAN single point, 240 runs (spin-polarised): from 48 s (60 atoms, 32 k-points) to 4.1 min (120 atoms, 16 k-points) on 16 vCPUs, summing to 8.0 h.", "Our DFT code, PBEsol+U single point, 2 runs (60 atoms, spin-polarised): 17 s (12 k-points) and 35 s (48 k-points) on 16 vCPUs (AMD EPYC).", "Our DFT code, PBEsol+U relaxation (60 atoms, 12 k-points, spin-polarised, 10 steps): 67 s on 16 vCPUs (AMD EPYC).", "Our DFT code, PBEsol+U single point with band energies, 2 runs (60 atoms, 48 k-points, spin-polarised): 62 s (bands at 21 k-points) and 85 s (bands at 46 k-points) on 16 vCPUs (AMD EPYC).", "Our DFT code, PBEsol+U DFPT permittivity and Born charges with their ground state (60 atoms, 30 k-points, 48-point k-mesh for the field's response in a reduced basis, spin-polarised): 30 min on 32 vCPUs (Intel Xeon).", "phonopy, phonon spectrum and thermal properties from given force constants (30 atoms): 13 s on 4 vCPUs (AMD EPYC).", "phonopy, phonon density of states from given force constants (30 atoms): 5 s on 4 vCPUs (AMD EPYC).", "phonopy, phonon dispersion from given force constants (30 atoms): 2 s on 4 vCPUs (AMD EPYC).", "Together these used 146 vCPU-hours."]}}